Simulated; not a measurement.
{"reaction": "Zr(OiPr)4 + NH3 → Zr(NH2)(OiPr)3 + iPrOH", "what": "Exchange of OiPr in tetraisopropoxozirconium with NH3, in the gas", "ligands": {"OiPr": "isopropoxo", "NH2": "amido"}, "about": "Each species is calculated as one uncharged molecule in vacuum, in its lowest form found, whatever its form in a real solid, liquid or vapour. Molecules are chosen to fill series, and some have never been made.", "series": ["Exchange of OiPr in M(OiPr)4 with NH3, in the gas", "Exchange of X in ZrX4 with NH3, in the gas", "Exchange of OiPr in Zr(OiPr)4 with a co-reactant, in the gas"], "method": {"program": "The DFT code, in Gaussian basis sets, with all electrons and scalar relativity (X2C).", "structures": "Shapes, conformers and spins were searched with the learned potential OrbMol-v2. The lowest few of each spin were then relaxed in PBE0-D3(BJ), which also gave the harmonic vibrations. That used x2c-TZVPPall on C and H, and the energies' basis on other atoms.", "energies": "Single points on those structures, each with a search for lower electronic states, in x2c-TZVPPall (quadruple zeta from K on) with added diffuse functions, and with no counterpoise correction. Open shells are unrestricted, and so is a singlet where that lowers it. Each species has the spin that is lowest in ωB97M-V, which is the main method. ωB97M(2) is a double hybrid.", "thermal_terms": "An ideal gas at 1 bar, of rigid rotors with PBE0-D3(BJ)'s unscaled harmonic vibrations. The entropy of modes under about 100 cm⁻¹ is damped by Grimme's formula. Only one conformer counts, so entropies and free energies of floppy molecules are rough. All the methods share these terms, and the spin–orbit shift.", "charges_and_bond_orders": "Intrinsic charges and spin populations come from the DFT code's own form of intrinsic atomic orbitals, and bond orders are Wiberg–Mayer indices in similar orbitals.", "spin_orbit_coupling": "Its shift is that of self-consistent two-component PBE0, in a triple-zeta basis with spin–orbit core potentials on heavy atoms. A light degenerate radical has its first-order lowering instead, and a free F, Cl or Br atom has its hydride's shift plus that lowering (an atom's from the DFT code's built-in PBE atom)."}, "check_against_measurements": "This reaction counts as unchecked, as the check had too few cases like it. On 30 measured exchange enthalpies (nearly all the mean, per ligand, of replacing all of a centre's halides, methyls or hydrides with HF or water), ωB97M-V is off by a mean of 5 kJ/mol (11%), and passes the marks that were set beforehand.", "check_of_the_search": "Of 139 random reactions that were searched again, with 2.5 times the effort and other random starts, 0 of 263 species and 2 of 32 saddles came out over 4 kJ/mol lower. The largest fall in a barrier was 41 kJ/mol (13%). The reaction enthalpies moved by a mean of 0.1 kJ/mol (0.04%). That leaves out 1 whose repeat hadn't ended.", "products_less_reactants": {"enthalpy_at_298_K_kJ_per_mol": {"ωB97M-V": 79.2, "PBE0-D3(BJ)": 78.1, "r²SCAN-D4": 80.2, "ωB97M(2)": 82.3}, "agreement": "The 4 values agree on its sign. They span 4 kJ/mol, or 5% of ωB97M-V's.", "its_parts_kJ_per_mol": {"ωB97M-V electronic energy": 81.8, "spin–orbit shift": 0.0, "PBE0-D3(BJ) zero-point energy": 0.6, "heating to 298 K": -3.2}, "PBE0-D3(BJ)_entropy_at_298_K_J_per_mol_K": 33, "ωB97M-V_Gibbs_energy_at_1_bar_kJ_per_mol": {"298 K": 69, "500 K": 60, "700 K": 49}, "D3(BJ)_dispersion's_part_of_PBE0's_value_kJ_per_mol": 4.0}, "barrier": {"path": "One step, in the reactant's spin, in which one molecule of the co-reactant binds to the centre, and passes a hydrogen to the leaving ligand's donor atom. No other mechanism was searched, and one may be faster. Any complex of the two reactants isn't calculated here. Where a Lewis acid meets a base such as NH3 or H2O, the barrier from their complex can be higher by 100 kJ/mol or more.", "search": "It's the lowest found in 48 tries with the learned potential OrbMol-v2, refined in PBE0-D3(BJ). Only the potential's own saddle, which lies close by, was followed downhill to both sides.", "check_against_measurements": "This kind of step is unchecked, as the check had no such case. A check on 9 measured activation energies (of β-hydride elimination from alkyls of B, Al and Ga, and of the decay of SiH4, Si2H6 and GeH4) missed its marks, as only 5 gave a saddle in PBE0. With ωB97M-V added for such saddles, 9 of the same cases give one, and ωB97M-V is off by a mean of 10 kJ/mol (6.3%), and most on Si2H6, whose saddle lies under its products. Its changes between like molecules are 83% off, and too few are clear for a verdict.", "notes": ["In enthalpy the saddle lies below the separate products, so parting those takes more than this barrier."], "from_the_separate_reactants_to_the_saddle_without_tunnelling": {"enthalpy_at_298_K_kJ_per_mol": {"ωB97M-V": 37.3, "PBE0-D3(BJ)": 32.8, "r²SCAN-D4": 29.0, "ωB97M(2)": 40.9}, "agreement": "The 4 values agree on its sign. They span 12 kJ/mol, or 32% of ωB97M-V's.", "its_parts_kJ_per_mol": {"ωB97M-V electronic energy": 45.3, "spin–orbit shift": 0.0, "PBE0-D3(BJ) zero-point energy": -2.3, "heating to 298 K": -5.7}, "PBE0-D3(BJ)_entropy_at_298_K_J_per_mol_K": -184, "ωB97M-V_Gibbs_energy_at_1_bar_kJ_per_mol": {"298 K": 92, "500 K": 129, "700 K": 165}, "D3(BJ)_dispersion's_part_of_PBE0's_value_kJ_per_mol": -19.7}, "saddle_in_PBE0-D3(BJ)": {"imaginary_wavenumber_cm⁻¹": 666, "breaking": [{"bond": "N–H", "length_Å": 1.388, "order": 0.36}, {"bond": "Zr–O", "length_Å": 2.277, "order": 0.34}], "forming": [{"bond": "O–H", "length_Å": 1.123, "order": 0.48}, {"bond": "Zr–N", "length_Å": 2.254, "order": 0.53}], "moving_hydrogen's_intrinsic_charge_e": 0.34, "centre's_intrinsic_charge_e": 1.59, "atoms_Å": "Zr 0.000 0.000 0.000; C -1.634 3.544 -1.629; C -1.816 2.049 -1.810; C -3.211 1.593 -1.421; O -0.861 1.367 -1.058; H -1.794 3.817 -0.584; H -2.342 4.102 -2.246; H -0.622 3.840 -1.908; H -1.655 1.803 -2.870; H -3.970 2.077 -2.040; H -3.301 0.512 -1.536; H -3.409 1.849 -0.376; C 3.613 0.901 -0.686; C 2.937 -0.281 -1.354; C 2.776 -0.077 -2.848; O 1.687 -0.516 -0.769; H 3.694 0.739 0.389; H 4.614 1.058 -1.092; H 3.028 1.810 -0.851; H 3.550 -1.176 -1.186; H 3.746 0.065 -3.330; H 2.288 -0.940 -3.302; H 2.162 0.807 -3.041; C -1.950 -3.389 -2.477; C -0.969 -2.242 -2.340; C -1.035 -1.291 -3.516; O -1.242 -1.519 -1.156; H -2.971 -3.004 -2.542; H -1.742 -3.973 -3.375; H -1.891 -4.055 -1.614; H 0.050 -2.650 -2.278; H -2.041 -0.875 -3.606; H -0.334 -0.466 -3.385; H -0.790 -1.808 -4.446; C -0.272 3.123 2.470; C 0.559 1.869 2.675; C 2.024 2.193 2.906; O 0.431 1.029 1.573; H -1.320 2.864 2.306; H 0.084 3.667 1.593; H -0.210 3.781 3.339; H 0.179 1.337 3.559; H 2.428 2.732 2.045; H 2.152 2.815 3.795; H 2.600 1.276 3.038; N -0.749 -1.786 1.154; H -1.159 -2.017 -0.152; H -0.038 -2.396 1.536; H -1.458 -1.683 1.869"}}, "rates": {"method": "Transition-state theory for this one path, with no tunnelling or recrossing, for a free precursor molecule in 100 Pa of the co-reactant. It's capped where the step or its reverse would outrun the collisions of hard spheres 5 Å across. Where the two bind by over about 90 kJ/mol, most of the precursor can be held as their complex, and reacts more slowly than this. It's the forward rate alone, in the high-pressure limit, so a small molecule at a reactor's pressure can be far slower, and a surface far faster. The rates aren't checked against measurements, and an error of 10 kJ/mol changes one 8-fold at 300 °C. The methods share their entropies, whose error can be tenfold too, and isn't in the spread.", "200 °C": {"log10_of_the_rate_per_s": {"ωB97M-V": -3.7, "PBE0-D3(BJ)": -3.2, "r²SCAN-D4": -2.8, "ωB97M(2)": -4.1}, "spread_across_methods_in_powers_of_ten": 1.3, "in_ωB97M-V": {"set_by": "the saddle", "ΔH_kJ_per_mol": 38, "log10_of_the_prefactor_of_exp(−ΔH/RT)_per_s": 0.5}}, "300 °C": {"log10_of_the_rate_per_s": {"ωB97M-V": -2.9, "PBE0-D3(BJ)": -2.5, "r²SCAN-D4": -2.1, "ωB97M(2)": -3.2}, "spread_across_methods_in_powers_of_ten": 1.1, "in_ωB97M-V": {"set_by": "the saddle", "ΔH_kJ_per_mol": 39, "log10_of_the_prefactor_of_exp(−ΔH/RT)_per_s": 0.6}}, "400 °C": {"log10_of_the_rate_per_s": {"ωB97M-V": -2.3, "PBE0-D3(BJ)": -2.0, "r²SCAN-D4": -1.7, "ωB97M(2)": -2.6}, "spread_across_methods_in_powers_of_ten": 0.9, "in_ωB97M-V": {"set_by": "the saddle", "ΔH_kJ_per_mol": 40, "log10_of_the_prefactor_of_exp(−ΔH/RT)_per_s": 0.8}}}, "species": [{"species": "Zr(OiPr)4", "name": "tetraisopropoxozirconium", "formula": "C12H28O4Zr", "spin": "singlet", "starts_relaxed": {"by the learned potential": 48, "by DFT, until clearly higher": 2}, "in_PBE0-D3(BJ)": {"bonds_to_the_centre": [{"ligand": "OiPr", "count": 4, "distances_Å": {"Zr–O": 1.925}, "bond_order": 0.96, "relaxed_force_constant_N_per_m": 365, "ligand's_intrinsic_charge_e": -0.4}], "angles_degrees": {"O–Zr–O": [109, 110]}, "centre's_charge_e": {"intrinsic": 1.58, "Bader": 2.64}, "dipole_moment_D": 0.3, "highest_filled_level_eV": -7.37, "orbital_gap_eV": 7.09, "zero_point_energy_kJ_per_mol": 1026.6, "entropy_at_298_K_J_per_mol_K": 734, "strongest_harmonic_infrared_bands_[cm⁻¹,km/mol]": [[561, 245], [1048, 629], [1181, 274], [1203, 1596], [3125, 256]], "atoms_Å": "Zr 0.000 0.000 0.000; C -1.900 3.498 -0.674; C -1.552 2.406 -1.668; C -2.788 1.805 -2.311; O -0.813 1.406 -1.033; H -2.528 3.093 0.123; H -2.440 4.312 -1.161; H -0.994 3.905 -0.222; H -0.922 2.839 -2.457; H -3.352 2.564 -2.856; H -2.509 1.013 -3.007; H -3.437 1.375 -1.545; C 4.011 -0.273 0.479; C 3.213 -0.122 -0.803; C 3.539 1.171 -1.526; O 1.848 -0.177 -0.520; H 3.752 -1.206 0.982; H 5.083 -0.277 0.273; H 3.791 0.555 1.157; H 3.454 -0.964 -1.466; H 4.594 1.208 -1.804; H 2.938 1.264 -2.432; H 3.321 2.026 -0.881; C -2.673 -2.506 -1.709; C -1.609 -2.823 -0.675; C -0.616 -3.854 -1.178; O -0.938 -1.655 -0.312; H -2.209 -2.116 -2.618; H -3.244 -3.400 -1.969; H -3.364 -1.753 -1.327; H -2.102 -3.222 0.223; H -0.115 -3.485 -2.076; H 0.143 -4.053 -0.420; H -1.117 -4.793 -1.421; C -1.173 2.057 3.278; C -0.121 0.969 3.166; C 1.261 1.472 3.538; O -0.106 0.455 1.869; H -2.154 1.669 2.999; H -0.928 2.885 2.608; H -1.230 2.442 4.298; H -0.391 0.151 3.849; H 1.549 2.295 2.879; H 1.283 1.831 4.569; H 1.998 0.674 3.432"}}, {"species": "NH3", "name": "ammonia", "formula": "H3N", "smiles": "N", "spin": "singlet"}, {"species": "Zr(NH2)(OiPr)3", "name": "amidotriisopropoxozirconium", "formula": "C9H23NO3Zr", "spin": "singlet", "starts_relaxed": {"by the learned potential": 48, "by DFT, until clearly higher": 2}, "in_PBE0-D3(BJ)": {"bonds_to_the_centre": [{"ligand": "NH2", "count": 1, "distances_Å": {"Zr–N": 2.056}, "bond_order": 0.97, "relaxed_force_constant_N_per_m": 284, "ligand's_intrinsic_charge_e": -0.4}, {"ligand": "OiPr", "count": 3, "distances_Å": {"Zr–O": 1.926}, "bond_order": 0.98, "relaxed_force_constant_N_per_m": 349, "ligand's_intrinsic_charge_e": -0.38}], "angles_degrees": {"N–Zr–O": [108, 112], "O–Zr–O": [108, 114]}, "centre's_charge_e": {"intrinsic": 1.57, "Bader": 2.6}, "dipole_moment_D": 0.85, "highest_filled_level_eV": -6.66, "orbital_gap_eV": 6.36, "zero_point_energy_kJ_per_mol": 833.9, "entropy_at_298_K_J_per_mol_K": 655, "strongest_harmonic_infrared_bands_[cm⁻¹,km/mol]": [[1045, 338], [1181, 267], [1200, 747], [1245, 218], [3129, 220]], "atoms_Å": "Zr 0.000 0.000 0.000; N -1.635 -0.673 1.049; H -2.499 -1.008 0.647; H -1.718 -0.713 2.055; C 3.732 -1.264 0.615; C 2.878 -0.420 1.541; C 3.434 0.981 1.709; O 1.568 -0.360 1.059; H 4.746 -1.371 1.008; H 3.299 -2.258 0.497; H 3.793 -0.796 -0.371; H 2.846 -0.905 2.526; H 2.793 1.573 2.364; H 4.438 0.954 2.139; H 3.488 1.483 0.739; C -0.588 -0.369 -3.963; C 0.269 -1.216 -3.043; C 1.750 -1.055 -3.335; O 0.007 -0.887 -1.710; H -0.334 0.687 -3.843; H -1.645 -0.497 -3.725; H -0.432 -0.646 -5.007; H -0.001 -2.272 -3.183; H 2.043 -0.009 -3.214; H 1.982 -1.360 -4.358; H 2.343 -1.662 -2.650; C 0.671 3.968 0.611; C -0.169 3.284 -0.452; C 0.261 3.675 -1.854; O -0.087 1.901 -0.302; H 0.587 5.054 0.535; H 0.345 3.665 1.607; H 1.721 3.692 0.495; H -1.218 3.581 -0.313; H -0.353 3.164 -2.597; H 0.165 4.752 -2.007; H 1.304 3.394 -2.017"}}, {"species": "iPrOH", "name": "isopropanol", "formula": "C3H8O", "smiles": "CC(C)O", "spin": "singlet"}], "run_times": ["search over shapes, conformers and spins, with the learned potential OrbMol-v2, 4 runs (4 to 45 atoms): 11 to 617 s each on 4 vCPUs (AMD EPYC).", "PBE0-D3(BJ) relaxations and vibrations, in the DFT code, 2 runs (37 to 45 atoms): 679 to 1,026 s each on 16 vCPUs (AMD EPYC).", "single points in four functionals, with PBE0's charges and bond orders, in the DFT code, 2 runs (37 to 45 atoms): 390 to 408 s each on 16 vCPUs (AMD EPYC).", "PBE0-D3(BJ) relaxations and vibrations, in the DFT code, 2 runs (4 to 12 atoms): 7 to 21 s each on 4 vCPUs (AMD EPYC).", "single points in four functionals, with PBE0's charges and bond orders, in the DFT code, 2 runs (4 to 12 atoms): 15 to 40 s each on 4 vCPUs (AMD EPYC).", "PBE0 single points without and with spin–orbit coupling, in the DFT code, 3 runs (37 to 49 atoms): 41 to 58 s each on 16 vCPUs (AMD EPYC).", "PBE0 single points without and with spin–orbit coupling, in the DFT code, 2 runs (4 to 12 atoms): 3 to 5 s each on 4 vCPUs (AMD EPYC).", "search for the saddle point, with the learned potential OrbMol-v2 (49 atoms): 2,600 s on 4 vCPUs (AMD EPYC).", "PBE0-D3(BJ) saddle search and vibrations, in the DFT code (49 atoms): 762 s on 32 vCPUs (Intel Xeon).", "single points in four functionals, with PBE0's charges and bond orders, in the DFT code (49 atoms): 302 s on 32 vCPUs (AMD EPYC)."]}